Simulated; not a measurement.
{"formula": "CuCoCrO4", "space_group": "P4_122", "property": "magnetic ground state among collinear orders", "method": {"name": "r²SCAN+U (U = 3 eV on Cu, 2.3 eV on Co and 1 eV on Cr)", "program": "dft", "known_error": "On oxides and halides with a U in our tests, it told rightly whether a magnet has a net moment or is an antiferromagnet in 158 of 184, missed measured ordered moments by 0.3 μB on average, and gave an order to 10 of 11 that really have none. Its competing phases and elements may have used any of our builds. Put on one zero, their energies agreed within 0.13 meV per atom in nine of ten, but about one magnetic run in fifty ended in another state."}, "notes": ["The moments are spins alone, and a site's is that within a sphere whose radius is about 0.4 of its atom's shortest bond.", "A label such as O1 counts that element's sites, in the structure's order.", "In our tests on ten oxides and oxychlorides of divalent Cu, the gap in r²SCAN with a U missed measured ones by 0.4 eV on average, and was from 1.0 too narrow to 0.4 too wide.", "Where Cu is beyond divalent, the gap and the moments can be false: r²SCAN with a U gave both to LaCuO₃, whose films are paramagnetic metals (Wang et al., arXiv:2504.07369, 2025)."], "caution": "Some of these results are doubtful; see the notes after them.", "values": {"magnetic_order": "ferrimagnetic", "kind_of_order_is_decided_in_this_method": true, "net_moment_μB_per_formula_unit": 2.0, "magnetisation_T": 0.34, "site_moments_μB": {"Cu": -0.65, "Co": 0.03, "Cr": 2.39, "O1": -0.07, "O2": -0.05}, "list_of_orders": [{"order": "the ground state's order (spins opposed in none of the Cr–Cr pairs at 2.89 Å, all of the Cr–Cu pairs at 3.25 Å and none of the Cu–Cu pairs at 3.51 Å)", "energy_meV_per_magnetic_atom": -61}, {"order": "spins opposed in half of the Cr–Cr pairs at 2.89 Å, 3/4 of the Cr–Cu pairs at 3.25 Å and none of the Cu–Cu pairs at 3.51 Å", "energy_meV_per_magnetic_atom": -52}, {"order": "spins opposed in half of the Cr–Cr pairs at 2.89 Å, 1/4 of the Cr–Cu pairs at 3.25 Å and half of the Cu–Cu pairs at 3.51 Å", "energy_meV_per_magnetic_atom": -48}, {"order": "spins opposed in all of the Cr–Cr pairs at 2.89 Å, half of the Cr–Cu pairs at 3.25 Å and half of the Cu–Cu pairs at 3.51 Å", "energy_meV_per_magnetic_atom": -48}, {"order": "parallel spins", "energy_meV_per_magnetic_atom": 0}]}, "structure": {"cell": {"a": 5.954, "c": 7.646}, "sites": [["Cu", "4c", 0.2478, 0.2478, 0.375], ["Co", "4a", 0, 0.2451, 0], ["Cr", "4b", 0.5, 0.2431, 0], ["O", "8d", 0.0344, 0.2429, 0.751], ["O", "8d", 0.2444, 0.4581, 0.0058]], "relaxed_in": "r²SCAN+U (U = 3 eV on Cu, 2.3 eV on Co and 1 eV on Cr)", "starting_structure": "a calculated one from the Open Quantum Materials Database"}, "ground_state": {"method": "r²SCAN+U", "program": "dft", "energy_above_hull_meV_per_atom": 31}, "notes_on_the_results": {"notes": ["By their coarse meshes of k-points, the list's energies can be several meV off.", "Spins are parallel out to 2.89 Å, and opposed in all of the Cr–Cu pairs at 3.24 Å and in all at 3.42 Å.", "This is the lowest state found from 18 collinear starts. The list's distances and energies, per Cu or Cr atom, are from rougher runs with fewer k-points, on the structure relaxed from parallel spins. With the two compared states relaxed and with the full k-points, this state lies 64 meV per Cu or Cr atom below parallel spins. The list leaves out further states, from −48 up.", "The electrons with a U may settle in several states, and this is the lowest that a search found in this cell."]}}